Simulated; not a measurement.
{"formula": "Ti4Ir5In", "space_group": "P4/mmm", "property": "orbital make-up of the electronic states", "method": {"name": "r²SCAN, with Löwdin's projections of the states", "program": "our DFT code", "known_error": "In our tests on 61 crystals, our DFT code and VASP agreed within 0.05 eV on a centre and 1 point on a share nine times in ten, but another choice of orbitals often changes a share by 10 to 60% of itself, and typically moves a centre by 0.1 eV, or by 0.3 for an early metal's d and 0.7 for a metal's p."}, "notes": ["Our DFT code projects the states on free atoms' orbitals, made orthogonal by Löwdin's method, and our own script averages over energy, so counts and shares are approximate.", "A shell's centre is the mean energy of the middle 80% of its filled states, over all its element's atoms, and its marks are the means around their 10% and 90% points. Its count includes its share of the bonds, so a formally empty shell has one too.", "Energies are from the Fermi level, and states are counted down to −12 eV, or −17 for Ti 3d, In 5s and In 5p. A shell may have gaps between its marks, so its centre is a mean and needn't be a level. Weight in a distant band can pull a mark far out, and the centre too.", "Densities of states are of both spins, and are converged to about 5%, except beside narrow peaks and in dips. Those at the Fermi level are averaged over about 0.1 eV, so beside a steep edge they take in its tail.", "The rest of the states lies in shells that aren't named, such as most elements' outer s, or in no orbital, as between the atoms. Most metals' empty p shells aren't projected on, so their neighbours' counts and shares take in part of that weight.", "These states are calculated without spin–orbit coupling, which would split In 5p and Ir 5d."], "values": {"filled_shells": {"Ti 3d": {"electrons_per_atom": 2.8, "centre_eV": -3.23, "lower_mark_eV": -5.5, "upper_mark_eV": -0.5}, "Ir 5d": {"electrons_per_atom": 8.0, "centre_eV": -3.68, "lower_mark_eV": -5.5, "upper_mark_eV": -1.7}, "In 5s": {"electrons_per_atom": 1.1, "centre_eV": -7.51, "lower_mark_eV": -10.3, "upper_mark_eV": -3.0}, "In 5p": {"electrons_per_atom": 2.3, "centre_eV": -4.89, "lower_mark_eV": -8.6, "upper_mark_eV": -1.7}}, "states_at_the_fermi_level_per_eV_per_atom": 1.01, "mean_states_per_eV_per_atom_in_ranges_from_the_fermi_level": {"−1.5 to 0 eV": 0.38, "−0.3 to 0 eV": 0.92, "0 to 0.3 eV": 1.16, "0 to 1.5 eV": 1.37}, "shares_at_the_fermi_level_percent": {"Ti 3d": 50, "Ir 5d": 37, "In 5p": 2, "In 5s": 1, "the rest": 10}, "states_at_the_fermi_level_per_eV_per_atom_of_its_element": {"Ti 3d": 1.26, "Ir 5d": 0.75, "In 5s": 0.14, "In 5p": 0.23}}, "structure": {"cell": {"a": 3.212, "c": 14.89}, "sites": [["Ti", "2g", 0, 0, 0.0974], ["Ti", "2g", 0, 0, 0.2956], ["Ir", "1c", 0.5, 0.5, 0], ["Ir", "2h", 0.5, 0.5, 0.1946], ["Ir", "2h", 0.5, 0.5, 0.3878], ["In", "1b", 0, 0, 0.5]], "relaxed_in": "r²SCAN", "starting_structure": "a calculated one from the Alexandria database"}, "ground_state": {"method": "r²SCAN", "program": "our DFT code", "energy_above_hull_meV_per_atom": 107, "magnetic_order": "none"}, "notes_on_the_results": {"notes": ["Within 1.5 eV of the Fermi level the density of states, per eV and atom and averaged over about 0.1 eV, is highest (1.61) at +1.10 eV. Within 1.5 eV of the Fermi level it is lowest (0.11) at −0.70 eV."]}, "run_times": {"this_property": ["Our DFT code, r²SCAN single point with density of states (10 atoms, 363 k-points, 2,000-point k-mesh for the density of states): 17 s on 16 vCPUs (Intel Xeon)."]}}